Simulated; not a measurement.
{"formula": "BaSrMgS3", "space_group": "Pnma", "property": "band gap under pressure", "method": {"name": "r²SCAN+rVV10, from cells of slightly less and more volume with the shape and atoms relaxed, at 0 K", "program": "dft", "known_error": "In our tests of r²SCAN on nine mostly stiff crystals without moments, the gap's dE/d ln V was on average 1.0 eV from the measured one and its dE/dP 7 meV per GPa, though a soft crystal's error per GPa can be many times that."}, "notes": ["The remaining notes are on the crystal's structure and ground state.", "The gap in r²SCAN+rVV10 is typically 20 to 30% too narrow, by our tests."], "structure": {"cell": {"a": 8.731, "b": 4.16, "c": 17.116}, "sites": [["Ba", "4c", 0.2297, 0.25, 0.0439], ["Sr", "4c", 0.0802, 0.25, 0.7814], ["Mg", "4c", 0.1229, 0.25, 0.367], ["S", "4c", 0.0122, 0.25, 0.6005], ["S", "4c", 0.179, 0.25, 0.2287], ["S", "4c", 0.3771, 0.25, 0.4205]], "relaxed_in": "r²SCAN+rVV10", "starting_structure": "a calculated one from the Open Quantum Materials Database"}, "values": {"gap_slope_with_pressure_meV_per_GPa": -36.8, "gap_slope_with_log_volume_eV": 1.85, "least_direct_gap_slope_with_log_volume_eV": 1.85, "hydrostatic_bulk_modulus_GPa": 50.2}, "ground_state": {"method": "r²SCAN+rVV10", "program": "dft", "energy_above_hull_meV_per_atom": 32, "band_gap_eV": 2.82, "magnetic_order": "none"}, "notes_on_the_results": {"notes": ["With 2% less and more volume (steps of 0.02 in ln V), and the shape and atoms relaxed, the pressure changes by +1.05 and −0.96 GPa, which is a bulk modulus of 50.2 GPa. Each 1% of volume changes a by 0.31%, b by 0.32% and c by 0.37%.", "The r²SCAN+rVV10 gap changes by −38 meV when squeezed and by +36 meV when stretched, so dE/d ln V is 1.85 eV and dE/dP is −36.8 meV per GPa.", "The gap stays direct, so the least direct gap has nearly the same slope."]}, "run_times": {"this_property": ["r²SCAN+rVV10 relaxation in a fixed cell, 6 runs (24 atoms, 72 k-points): from 14 s (1 step) to 32 s (5 steps) on 16 vCPUs (AMD EPYC), summing to 2.5 min.", "r²SCAN+rVV10 single point with band energies, 3 runs (24 atoms, 16 k-points, bands at 44 k-points): 14 to 16 s each on 16 vCPUs (AMD EPYC), summing to 45 s.", "Together these used 52 vCPU-minutes."]}}